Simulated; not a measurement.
{"formula": "YbTe", "space_group": "Fm-3m", "property": "relaxed structure and ground state", "method": {"name": "r²SCAN+D4", "program": "dft", "in_general": "The crystal is relaxed with density functional theory in a plane-wave PAW code, using r²SCAN+D4, with spin. That is r²SCAN, a meta-GGA functional, with the D4 correction for dispersion forces. DFT starts from a learned potential's guess (PET-MAD or PET-OMat) where that lies near the starting structure, and from the starting structure too where the guess goes far. A few collinear magnetic orders are tried wherever a moment survives, and the relaxation keeps the starting symmetry unless such an order lowers it. All this is at 0 K, for perfectly ordered crystals, without zero-point energy, spin–orbit coupling or a Hubbard U. D4 adds an attraction between pairs of atoms, whose strength goes by their elements, their numbers of neighbours and their estimated charges, and a term for triples. For many elements the pairs' strength can change abruptly with the number of neighbours, which put steps of up to 40 meV per atom in the energies of their measured crystals as we scaled the cells. Such steps turned up with Be, Na, Mg, K, Ca, Cr, Mn, Fe, Co, Ni, Rb, Sr, Tc, Ru, Pd, In, Sn, Cs, Ba, Eu, Re, Os, Tl and Pb, though seldom with some of them. Smaller ones, of up to about 7 meV per atom, also turned up with some of the other elements, most often Mo and W.", "caveats": ["r²SCAN binds trivalent Yb too weakly, by about 0.6 eV for each Yb atom beyond its usual error, and divalent YbCl₂ by 0.4, in our tests against measurement."]}, "notes": ["r²SCAN binds trivalent Yb too weakly, by about 0.6 eV for each Yb atom beyond its usual error, and divalent YbCl₂ by 0.4, in our tests against measurement."], "caution": "Some of these results are doubtful; see the notes after them.", "structure": {"cell": {"a": 6.246}, "sites": [["Yb", "4a", 0, 0, 0], ["Te", "4b", 0.5, 0.5, 0.5]], "relaxed_in": "r²SCAN+D4", "starting_structure": "a measured one from the Crystallography Open Database", "before_relaxation": {"space_group": "Fm-3m", "cell": {"a": 6.366}, "sites": [["Yb", "4a", 0, 0, 0], ["Te", "4b", 0.5, 0.5, 0.5]]}}, "values": {"volume_Å3_per_atom": 30.46, "density_g_per_cm3": 8.19, "formation_energy_eV_per_atom": -1.842, "band_gap_eV": 0.0, "magnetic_order": "none"}, "measured": ["Measured at an unlisted temperature: a = 6.366 Å (Colloques Internationaux du Centre National de la Recherche Scientifique 157, 397, 1967; COD 1540129). The relaxed volume is 5.5% smaller."], "notes_on_the_results": {"notes": ["Relaxed YbTe: space group Fm-3m, 2 atoms in the primitive cell, 30.46 Å³ per atom, 8.19 g/cm³", "Neighbours: Yb has 6 Te at 3.12 Å [YbTe₆ octahedron]. Te has 6 Yb at 3.12 Å.", "Formation energy: −1.842 eV per atom, from fcc Yb (space group Fm-3m) and trigonal Te (space group P3_121).", "Magnetism: no moments. No lower state came from starting with parallel spins.", "Band gap (r²SCAN+D4): none, as the valence and conduction bands overlap, by at least 0.16 eV. The density of states at the Fermi level, averaged over about 0.1 eV, is 0.40 per eV per atom. But r²SCAN puts ytterbium's filled 4f states too high, which often closes a gap. The electrons here nearly fill whole bands, so the real crystal may well be a semiconductor."], "on_the_method": {"caveats": ["The density of states at the Fermi level, averaged over about 0.1 eV, is 0.40 per eV per atom. But r²SCAN puts ytterbium's filled 4f states too high, which often closes a gap."]}}, "run_times": {"this_calculation": ["r²SCAN+D4 single point, 4 runs (2 atoms): from 3 s (5×5×5 k-mesh, spin-polarised) to 7 s (1,024 k-points, spin-polarised, light settings) on 4 vCPUs (Intel Xeon), summing to 19 s.", "r²SCAN+D4 relaxation, 2 runs (2 atoms): 11 s (11×11×11 k-mesh, 5 steps) and 44 s (15×15×15 k-mesh, 3 steps) on 4 vCPUs (Intel Xeon).", "r²SCAN+D4 single point with band energies (2 atoms, 9×9×9 k-mesh, bands at 132 k-points): 12 s on 4 vCPUs (Intel Xeon).", "Together these used 5.7 vCPU-minutes."]}}